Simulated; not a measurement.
{"formula": "LaZn7Al5", "space_group": "Imm2", "property": "plasma frequency and Fermi velocity", "method": {"name": "r²SCAN", "program": "The DFT code and BoltzTraP2 26.3.1", "known_error": "In our tests on 28 metals, its plasma frequencies missed the measured ones by 13% in the median and were mostly too high, most of all in the magnets Fe and FeSn, at 1.7 and 2.6 times the measured."}, "notes": ["BoltzTraP2 interpolated the bands from 2902 irreducible k-points. The sums over the Fermi surface are at 300 K, without spin–orbit coupling. The plasma frequency is Drude's, unscreened. All electrons are taken to have one mean free path λ, which isn't calculated. Correlations that make electrons heavier are left out."], "values": {"plasma_frequency_eV": 5.56, "rms_fermi_velocity_1e5_m_per_s": 7.67, "resistivity_times_mean_free_path_1e-16_ohm_m2": 13.1, "lowest_plasma_frequency_eV": 4.94, "highest_plasma_frequency_eV": 6.2, "resistivity_times_mean_free_path_along_best_axis_1e-16_ohm_m2": 11.2, "resistivity_times_mean_free_path_along_worst_axis_1e-16_ohm_m2": 15.4}, "structure": {"cell": {"a": 5.575, "b": 8.909, "c": 8.814}, "sites": [["La", "2a", 0, 0, 0], ["Zn", "2a", 0, 0, 0.3532], ["Zn", "2a", 0, 0, 0.6401], ["Zn", "2b", 0, 0.5, 0.2815], ["Zn", "4d", 0, 0.2791, 0.4979], ["Zn", "4d", 0, 0.3572, 0.9954], ["Al", "2b", 0, 0.5, 0.7211], ["Al", "8e", 0.2479, 0.2548, 0.2464]], "relaxed_in": "r²SCAN", "starting_structure": "a calculated one from the Alexandria database"}, "ground_state": {"method": "r²SCAN", "program": "dft", "energy_above_hull_meV_per_atom": 66, "magnetic_order": "none"}, "notes_on_the_results": {"notes": ["The plasma frequency is 6.20 eV along a, 5.46 along b and 4.94 along c, with a root mean square of 5.56. On their own k-mesh, these sums have 0.34 states per eV and atom at the Fermi level.", "The resistivity times λ is 11.2 × 10⁻¹⁶ Ω m² along a, 13.2 along b and 15.4 along c, with a harmonic mean of 13.1."]}, "run_times": {"this_property": ["r²SCAN single point with band energies, 10 runs (13 atoms, 256 k-points): from 13 s (bands at 71 k-points) to 71 s (bands at 1,451 k-points) on 16 vCPUs (AMD EPYC), summing to 5.4 min.", "BoltzTraP2, band interpolation and Boltzmann transport, 5 runs (13 atoms, 6 bands): from 5 s (71 irreducible k-points) to 58 s (2,902 irreducible k-points) on 4 vCPUs (AMD EPYC), summing to 93 s.", "Together these used 93 vCPU-minutes."]}}